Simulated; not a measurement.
{"formula": "CsZn4As3", "space_group": "P4/mmm", "property": "electric field gradients and quadrupole couplings", "method": {"name": "r²SCAN", "program": "dft", "known_error": "In our tests on 74 crystals, 83 quadrupole couplings of various elements lay typically 10% from the measured ones, and within 25% four times in five, though small ones can be far off."}, "notes": ["The gradients are for atoms at rest. Vzz is the tensor's principal value of largest size. A coupling is the size of eQVzz/h, for the isotope's tabulated quadrupole moment Q (Stone, IAEA, INDC(NDS)-0833, 2021). A site's number counts its element's sites in the structure's order."], "caution": "The crystal's structure or ground state is in some doubt; see the notes after the results.", "structure": {"cell": {"a": 4.171, "c": 10.708}, "sites": [["Cs", "1a", 0, 0, 0], ["Zn", "4i", 0, 0.5, 0.3473], ["As", "1b", 0, 0, 0.5], ["As", "2h", 0.5, 0.5, 0.2206]], "relaxed_in": "r²SCAN", "starting_structure": "a measured one from the Crystallography Open Database"}, "values": {"sites": {"Cs": {"Vzz_1e21_V_per_m2": -4.44, "asymmetry": 0.0, "isotope": "133Cs", "quadrupole_coupling_size_MHz": 0.369, "highest_NQR_line_MHz": 0.079}, "Zn": {"Vzz_1e21_V_per_m2": -5.0, "asymmetry": 0.57, "isotope": "67Zn", "quadrupole_coupling_size_MHz": 14.7, "highest_NQR_line_MHz": 4.19}, "As1": {"Vzz_1e21_V_per_m2": 0.39, "asymmetry": 0.0, "Vzz_axis": "along c", "isotope": "75As", "quadrupole_coupling_size_MHz": 2.95, "highest_NQR_line_MHz": 1.47}, "As2": {"Vzz_1e21_V_per_m2": -2.31, "asymmetry": 0.0, "Vzz_axis": "along c", "isotope": "75As", "quadrupole_coupling_size_MHz": 17.4, "highest_NQR_line_MHz": 8.68}}}, "ground_state": {"method": "r²SCAN", "program": "dft", "energy_above_hull_meV_per_atom": 0, "magnetic_order": "none"}, "notes_on_the_results": {"notes": ["By Löwdin's projections, As1's p orbital along the axis of Vzz holds 1.60 electrons, and the two across it 1.59 each on average; As2's p orbital along the axis of Vzz holds 1.50 electrons, and the two across it 1.46 each on average. These counts move charge from anions to cations, so they compare only between sites with like neighbours, and to about 0.03 electron. In our tests an imbalance of under 0.2 electron followed the gradient poorly.", "The remaining notes are on the crystal's structure and ground state.", "Learned potentials relaxed some other structures of this formula and put them higher, and DFT didn't calculate them, so one may still be lower.", "In r²SCAN, a gap as narrow as this crystal's is often half the real one, or less."]}, "run_times": {"this_property": ["r²SCAN single point with electric field gradients (8 atoms, 196 k-points): 7 s on 4 vCPUs (AMD EPYC).", "r²SCAN single point (8 atoms, 196 k-points): 10 s on 4 vCPUs (AMD EPYC).", "Together these used 68 vCPU-seconds."]}}